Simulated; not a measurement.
{"formula": "MnGaPaO5", "space_group": "C2/c", "property": "band gap", "method": {"name": "HSE06, without phonons or spin–orbit coupling, but for the values that name the coupling", "program": "dft", "known_error": "In our tests on 44 magnetic insulators of 3d metals, HSE06 missed the measured gap, mostly an edge of absorption, by 0.7 eV on average, and was usually too wide."}, "notes": ["HSE06's band edges were sought on its k-mesh, at points where the ground state's bands lie at or near their edges, and where its own levels pointed to a narrower gap. So a place that symmetry doesn't fix is usually taken from those bands, and is only rough.", "Excitations within a partly filled d shell can absorb light far below this gap.", "That is with the moments along c, and is only an estimate, since a magnet's band edges may be other states in the two methods.", "Coordinates of k are in the reciprocal axes of the conventional cell.", "The remaining notes are on the crystal's structure and ground state.", "Few compounds of Pa have been made, so a missing competing phase is likelier than usual.", "r²SCAN+U can choose the wrong magnetic order, or give one to a crystal that really has none."], "structure": {"cell": {"a": 5.943, "b": 9.442, "c": 6.833, "beta": 99.27}, "sites": [["Mn", "4e", 0, 0.3207, 0.25], ["Ga", "4a", 0, 0, 0], ["Pa", "4e", 0, 0.6599, 0.25], ["O", "4e", 0, 0.8978, 0.25], ["O", "8f", 0.1581, 0.1652, 0.1195], ["O", "8f", 0.1716, 0.4103, 0.4973]], "relaxed_in": "r²SCAN+U (U = 1.7 eV on Mn)", "starting_structure": "a calculated one from the Alexandria database"}, "values": {"band_gap_eV": 3.57, "gap_type": "indirect", "valence_top_at": "near k = (0.3, 0, 0.04)", "conduction_bottom_at": "zone-boundary point k = (0, 1, 0.5)", "least_direct_gap_eV": 3.63, "least_direct_gap_at": "near k = (0.31, 0, 0.09)", "band_gap_with_spin_orbit_eV": 3.38, "sizes_of_the_largest_moments_within_atomic_spheres_μB": {"Mn": 3.96}}, "ground_state": {"method": "r²SCAN+U", "program": "dft", "energy_above_hull_meV_per_atom": 275, "band_gap_eV": 2.3, "band_gap_with_spin_orbit_eV": 2.11, "magnetic_order": "antiferromagnetic"}, "notes_on_the_results": {"notes": ["The gap with spin–orbit coupling is HSE06's, less the 0.19 eV that the coupling takes from the gap in r²SCAN+U on this structure."]}, "run_times": {"this_property": ["HSE06 single point with band energies (16 atoms, 45 k-points, bands at 8 k-points, spin-polarised): 3.0 min on 16 vCPUs (AMD EPYC)."]}}